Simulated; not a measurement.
{"formula": "Zr2Ni", "space_group": "I4/mcm", "property": "relaxed structure and ground state", "method": {"name": "revPBE", "program": "dft", "in_general": "The crystal is relaxed with density functional theory in a plane-wave PAW code, using revPBE, a GGA functional, with spin. DFT starts from a learned potential's guess (PET-MAD or PET-OMat) where that lies near the starting structure, and from the starting structure too where the guess goes far. A few collinear magnetic orders are tried wherever a moment survives, and the relaxation keeps the starting symmetry unless such an order lowers it. All this is at 0 K, for perfectly ordered crystals, without zero-point energy, spin–orbit coupling, a Hubbard U or long-range dispersion forces."}, "values": {"volume_Å3_per_atom": 18.79, "density_g_per_cm3": 7.1, "formation_energy_eV_per_atom": -0.327, "band_gap_eV": 0.0, "magnetic_order": "none"}, "structure": {"cell": {"a": 6.537, "c": 5.276}, "sites": [["Zr", "8h", 0.1635, 0.6635, 0], ["Ni", "4a", 0, 0, 0.25]], "relaxed_in": "revPBE", "starting_structure": "a measured one from the Crystallography Open Database", "before_relaxation": {"space_group": "I4/mcm", "cell": {"a": 6.487, "c": 5.266}, "sites": [["Zr", "8h", 0.1641, 0.6641, 0], ["Ni", "4a", 0, 0, 0.25]]}}, "measured": ["Measured at an unlisted temperature: a = 6.487 Å and c = 5.266 Å (Zeitschrift für Physikalische Chemie (Frankfurt Am Main) 163, 219, 1989; COD 1539772). The relaxed volume is 1.7% larger. In the measured cell, the relaxed fractional coordinates put every atom within 0.01 Å of its measured place."], "notes_on_the_results": {"notes": ["Relaxed Zr₂Ni: space group I4/mcm, 6 atoms in the primitive cell, 18.79 Å³ per atom, 7.10 g/cm³", "Neighbours: Zr has 4 Ni at 2.78 Å and 11 Zr at 3.02 to 3.46 Å. Ni has 2 Ni at 2.64 Å and 8 Zr at 2.78 Å.", "Formation energy: −0.327 eV per atom, from hcp Zr (space group P6_3/mmc) and ferromagnetic fcc Ni (space group Fm-3m).", "Magnetism: no moments. No lower state came from starting with parallel or opposed spins.", "Band gap (revPBE): none, so it is a metal. The density of states at the Fermi level, averaged over about 0.1 eV, is 1.13 per eV per atom."]}, "run_times": {"this_calculation": ["revPBE single point, 17 runs: from 6 s (6 atoms, 320 k-points, light settings) to 2.0 min (12 atoms, 160 k-points, spin-polarised, light settings) on 4 vCPUs, summing to 11 min.", "revPBE relaxation (6 atoms, 7×7×7 k-mesh, 7 steps): 36 s on 4 vCPUs (Intel Xeon).", "revPBE single point with band energies (6 atoms, 360 k-points, bands at 216 k-points): 22 s on 4 vCPUs (Intel Xeon).", "Together these used 47 vCPU-minutes."]}}